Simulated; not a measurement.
{"film": "hydrogenated amorphous silicon carbide (SiC:H) with 42% H", "gas": "Ne", "method": "Plane-wave PAW DFT in VASP 6.6.1, at Γ, in fixed periodic cells with one neutral molecule or atom of the gas. The learned potential PET-MAD-S 1.6, with D3, proposed the sites and paths, and chose the optimiser's steps. Any structure here was then relaxed on r²SCAN+rVV10's own forces, with a cutoff of 400 eV and VASP's standard PAW datasets for most non-metals. Those settings also gave the vibrations, and leave multiple bonds such as N₂'s about 1% too long. Energies are single points at those structures, with more accurate datasets and a cutoff of 600 eV, in r²SCAN+rVV10, rev-vdW-DF2, PBE0-D3(BJ) and r²SCAN. The last lacks long-range dispersion, and any of them may prefer another site or path than the first's. Spin is assumed to be absent. Energies have no zero-point or thermal term, unless they say so.", "cells": "The film is modelled by 5 periodic cells, with no surface, which were chosen from 12 for a low energy and a wide gap. Each was built from chosen groups, with no dangling bond, by Wooten, Winer and Weaire's bond switching on our own rough springs, at a chosen 1.95 g/cm³, so its chemistry is assumed, and a deposited film has more defects. The learned potential PET-MAD-S 1.6 then relaxed each, with or without a brief anneal, and kept whichever of 70 or more local disturbances lowered it, and r²SCAN+rVV10 relaxed it to zero stress. This case tried 5 of them, with their atoms relaxed again in VASP.", "check_against_measurements": "This case has no verdict of its own. r²SCAN+rVV10's medians, with zero-point energy, were compared with measurements by marks that were set beforehand. For He, Ne, H₂, O₂, Ar and N₂ in plain, melt-quenched amorphous SiO₂ they're 0.07 eV from silica glass's heats of solution on average, and five bind too strongly. That passes the mark of 0.1 eV, but is 64% of their mean size, so it shows little more than that they're small. SiO₂ of ordinary density that was built by bond switching does the same.", "known_errors": "These are in r²SCAN+rVV10, with percentages of the values' mean size. A case's cells scatter by 0.12 eV (33%) on average, as a standard deviation, so a median of five is itself rough. In cells of 22 films, nearly all of light elements, eight k-points, relaxing at the final settings, or single points in a second code (our DFT code) each moved the value by at most 0.006 eV (under 2%) on average, as did eight copies of the cell with one molecule, in the learned potential. A harder search from another seed found a site more than 0.05 eV lower in 1 of 30 cells, by 0.38 eV (57% of that one).", "film_alone": {"atoms_in_a_cell": {"Si": 40, "C": 44, "H": 60}, "density_g_per_cm3": 1.96, "median_gap_at_Γ_eV": {"r²SCAN+rVV10": 3.07, "rev-vdW-DF2": 2.79, "PBE0-D3(BJ)": 4.47, "r²SCAN": 3.1}}, "definitions": "A cell's energy of solution is that of moving one molecule or atom from the vacuum to the lowest site found in that cell, and is negative where it binds. The gas has to stay whole, with no new covalent bond, though it may bind to a metal's ion, and H₂O, NH₃, HF and H₂ to any cation. The potential relaxed it from dozens of starts in each cell, and r²SCAN+rVV10 from the lowest few of those. A real film also has rare sites that cells so small lack, which could hold the first of a gas more tightly. The gas's vibrations are harmonic, with the film held. One whose force constant is negative or under 0.05 eV/Å² is listed as soft, and is raised to that wherever it's used. The film's strain energy is that of its atoms as they stand, with the gas taken away, minus the relaxed film's. Two of the film's atoms count as bonded up to 0.33 Å beyond their covalent radii's sum, but not a metal to a metal, Si or Ge, nor two cations that only share an edge. A bond is listed as broken or made only if their distance also changes by more than 0.5 Å.", "cells_with_a_value": 5, "median_energy_of_solution_eV": {"r²SCAN+rVV10": -0.13, "rev-vdW-DF2": -0.04, "PBE0-D3(BJ)": -0.02, "r²SCAN": -0.01}, "methods_with_dispersion_agree": {"on_the_sign": true, "spread_eV": 0.11, "as_a_percent_of_r²SCAN+rVV10's": 85}, "r²SCAN+rVV10's_median_with_the_gas's_zero-point_energy_eV": -0.12, "by_cell": {"cell 1": {"energy_above_the_free_gas_eV": {"r²SCAN+rVV10": -0.13, "rev-vdW-DF2": -0.04, "PBE0-D3(BJ)": -0.02, "r²SCAN": -0.01}, "r²SCAN+rVV10": {"zero-point_energy_above_the_free_gas's_eV": 0.02, "gas's_wavenumbers_per_cm": [60, 80, 130], "nearest_contacts_Å": "Ne···H 2.42, Ne···H 2.43, Ne···H 2.60, Ne···H 2.70, Ne···H 2.73, Ne···H 2.74", "gas's_Bader_charge": -0.03, "from_its_centre_to_the_untouched_film's_nearest_atom_Å": 2.37, "film's_largest_move_Å": "H 0.06", "film's_strain_energy_eV": 0.01, "film's_bonds_changed": "none", "film's_atoms_within_4_Å_of_that_centre": "H -0.22 -2.29 0.76; H 0.00 0.97 -2.23; H 1.55 1.48 1.47; H -0.26 1.75 2.04; H 2.29 -1.40 0.48; H -0.19 2.73 -0.02; H 2.17 -0.23 -1.86; H 2.71 1.08 -0.80; H -0.75 -2.02 -2.16; C -1.18 -2.72 1.10; H -1.75 2.56 -0.76; H -2.29 1.09 -2.03; Si -1.68 -1.40 2.42; Si 1.72 -0.61 2.75; C -0.80 3.10 -0.87; C -0.11 -0.78 3.24; C -2.90 -0.24 1.65; C 2.23 1.11 2.24; H 0.69 -1.15 -3.09; C 2.52 -1.72 1.50; H 1.54 -3.04 -0.31; C 2.96 0.51 -1.70; Si 0.03 2.43 -2.50; C -1.01 1.94 2.82; Si -2.69 1.53 2.13; H 3.22 1.05 1.77; Si -2.07 -3.17 -0.54; C -1.02 -3.08 -2.05; H 2.04 3.38 -0.05; H 2.32 -2.79 1.60"}}, "cell 2": {"energy_above_the_free_gas_eV": {"r²SCAN+rVV10": -0.04, "rev-vdW-DF2": 0.06, "PBE0-D3(BJ)": 0.07, "r²SCAN": 0.07}, "r²SCAN+rVV10": {"zero-point_energy_above_the_free_gas's_eV": 0.02, "gas's_wavenumbers_per_cm": [70, 120, 150], "nearest_contacts_Å": "Ne···H 2.15, Ne···H 2.48, Ne···H 2.58, Ne···H 2.59, Ne···H 2.61, Ne···H 2.72", "gas's_Bader_charge": -0.03, "from_its_centre_to_the_untouched_film's_nearest_atom_Å": 2.13, "film's_largest_move_Å": "H 0.10", "film's_strain_energy_eV": 0.01, "film's_bonds_changed": "none", "film's_atoms_within_4_Å_of_that_centre": "H -2.00 -0.79 -0.08; H 2.23 -0.86 -0.65; H -0.87 2.43 0.07; H 1.16 -0.11 2.31; H -1.01 -2.03 -1.30; H 0.07 1.10 2.48; H -0.44 1.51 -2.23; H 0.30 -1.50 -2.34; H -2.01 1.38 -1.50; C 1.91 -0.88 2.17; C -0.76 -1.78 -2.32; H 1.59 2.20 -1.38; Si 0.36 2.95 0.72; H 1.38 -1.83 2.09; Si 2.96 -0.75 0.64; H 1.24 -2.88 -0.26; C -1.49 1.31 -2.46; C 0.58 2.07 2.42; C -3.02 -1.16 0.05; H 1.47 0.42 -3.03; C 1.74 2.98 -0.62; Si -1.68 -0.40 -3.21; H -1.36 -2.15 2.70; H -0.83 -0.63 3.73; H -2.42 0.82 2.92"}}, "cell 3": {"energy_above_the_free_gas_eV": {"r²SCAN+rVV10": -0.13, "rev-vdW-DF2": -0.08, "PBE0-D3(BJ)": -0.06, "r²SCAN": -0.04}, "r²SCAN+rVV10": {"zero-point_energy_above_the_free_gas's_eV": 0.01, "gas's_wavenumbers_per_cm": ["soft", 40, 100], "nearest_contacts_Å": "Ne···H 2.45, Ne···H 2.57, Ne···H 2.69, Ne···H 2.87, Ne···H 2.95, Ne···H 3.00", "gas's_Bader_charge": -0.02, "from_its_centre_to_the_untouched_film's_nearest_atom_Å": 2.41, "film's_largest_move_Å": "H 0.05", "film's_strain_energy_eV": 0.0, "film's_bonds_changed": "none", "film's_atoms_within_4_Å_of_that_centre": "H 0.72 2.22 -0.73; H -1.24 -2.25 0.19; H 0.92 -2.35 -0.92; H 0.63 -1.54 2.34; H -1.92 -1.71 -1.45; H 0.21 2.90 0.76; H -1.64 2.22 -1.33; H -1.27 0.47 2.79; H 2.38 0.24 2.01; H 2.79 1.13 -0.86; H -1.99 -0.32 -2.53; C 0.52 3.19 -0.25; H 0.45 -1.04 -3.12; H 2.50 -2.50 0.56; H -3.54 0.50 -0.43; H 0.47 2.41 -2.64; C -2.41 -1.31 -2.35; C 1.52 -2.97 -1.61; H -1.95 -2.16 2.29; H 1.67 2.66 2.12; C 3.73 1.09 -0.30; Si -1.24 3.61 -0.93; Si 3.42 1.19 1.53; Si -1.37 -3.71 0.39; H 2.56 -2.67 -1.47; Si 1.12 -2.94 2.46"}}, "cell 4": {"energy_above_the_free_gas_eV": {"r²SCAN+rVV10": -0.14, "rev-vdW-DF2": -0.13, "PBE0-D3(BJ)": -0.1, "r²SCAN": -0.06}, "r²SCAN+rVV10": {"zero-point_energy_above_the_free_gas's_eV": 0.01, "gas's_wavenumbers_per_cm": ["soft", 30, 40], "nearest_contacts_Å": "Ne···H 2.93, Ne···H 2.95, Ne···H 2.96, Ne···H 3.06, Ne···H 3.08, Ne···H 3.08", "gas's_Bader_charge": -0.02, "from_its_centre_to_the_untouched_film's_nearest_atom_Å": 2.93, "film's_largest_move_Å": "H 0.01", "film's_strain_energy_eV": 0.0, "film's_bonds_changed": "none", "film's_atoms_within_4_Å_of_that_centre": "H -1.87 2.19 0.54; H 1.40 2.49 -0.73; H -1.30 -1.42 -2.26; H -1.91 -2.38 -0.18; H 0.34 2.09 -2.23; H 2.07 -1.99 1.11; H 2.86 -0.87 -0.89; H -0.70 -2.45 1.89; H 2.98 0.32 1.39; H 0.41 0.42 3.31; H 0.28 0.81 -3.41; H -2.23 0.97 -2.55; H 2.98 1.55 -1.48; H 1.22 2.89 1.92; H 0.03 -3.70 -0.47; H 2.09 -0.12 -3.14; C 0.11 1.88 -3.28; H -3.12 0.69 2.13; C -1.97 3.28 0.52; H 0.20 -0.90 -3.78; C -0.05 -2.91 2.65"}}, "cell 5": {"energy_above_the_free_gas_eV": {"r²SCAN+rVV10": -0.1, "rev-vdW-DF2": -0.02, "PBE0-D3(BJ)": -0.01, "r²SCAN": 0.0}, "r²SCAN+rVV10": {"zero-point_energy_above_the_free_gas's_eV": 0.02, "gas's_wavenumbers_per_cm": [40, 90, 120], "nearest_contacts_Å": "Ne···H 2.38, Ne···H 2.59, Ne···H 2.66, Ne···H 2.68, Ne···H 2.75, Ne···H 2.75", "gas's_Bader_charge": -0.03, "from_its_centre_to_the_untouched_film's_nearest_atom_Å": 2.33, "film's_largest_move_Å": "H 0.13", "film's_strain_energy_eV": 0.01, "film's_bonds_changed": "none", "film's_atoms_within_4_Å_of_that_centre": "H 2.15 -0.79 0.66; H -2.15 1.11 0.90; H -0.24 -1.09 -2.41; H 0.63 2.61 -0.05; H -1.52 1.18 -1.97; H 0.96 2.04 1.58; H 2.66 0.05 -0.91; H 1.66 -0.53 2.32; C -2.93 0.35 0.81; C 2.53 -0.73 1.67; C 1.30 2.73 0.80; Si -0.84 -2.40 -2.04; H -2.83 -0.37 1.62; Si -3.13 -0.32 -0.92; H -1.51 2.98 0.35; C 3.06 1.04 -1.12; C -2.62 1.07 -2.04; H 2.50 1.44 -1.97; C -2.54 -2.09 -1.20; H 1.49 -3.23 -1.08; H -1.35 -2.70 2.25; Si 3.05 2.24 0.30; H -0.11 2.52 -2.95; C 0.58 -3.59 -1.58"}}}, "run_times": ["r²SCAN+rVV10 relaxation and vibrations of the free gas, in VASP (1 atoms): 50 s on 16 vCPUs (AMD EPYC).", "single points in r²SCAN+rVV10, then rev-vdW-DF2, then r²SCAN, then PBE0-D3(BJ), in VASP, 16 runs (1 to 145 atoms): 209 to 1,477 s each on 16 vCPUs (AMD EPYC, Intel Xeon).", "r²SCAN+rVV10 relaxation of the film alone, in VASP, 7 runs (144 atoms): 176 to 393 s each on 16 vCPUs (AMD EPYC, Intel Xeon).", "the search for sites and paths with the learned potential PET-MAD-S 1.6, 5 runs (145 atoms): 1,116 to 2,571 s each on 16 vCPUs (Intel Xeon).", "r²SCAN+rVV10 relaxation of the gas at a site, in VASP, 20 runs (145 atoms): 111 to 275 s each on 16 vCPUs (AMD EPYC, Intel Xeon).", "r²SCAN+rVV10 search for the saddle at a top, in VASP, 9 runs (145 atoms): 240 to 455 s each on 16 vCPUs (AMD EPYC).", "r²SCAN+rVV10 relaxations from both sides of the highest top, in VASP, 5 runs (145 atoms): 735 to 1,599 s each on 16 vCPUs (AMD EPYC, Intel Xeon).", "single points in r²SCAN+rVV10, in VASP, 10 runs (144 atoms): 188 to 322 s each on 16 vCPUs (AMD EPYC, Intel Xeon).", "r²SCAN+rVV10 vibrations of the gas in the held film, in VASP, 10 runs (145 atoms): 219 to 542 s each on 16 vCPUs (AMD EPYC, Intel Xeon)."]}